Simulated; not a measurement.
{"formula": "Ga3AsTe3", "space_group": "Pmn2_1", "property": "effective masses", "method": {"name": "r²SCAN+rVV10 without spin–orbit coupling or phonons, as the bare bands' conductivity masses, averaged over each edge's carriers at 300 K", "program": "The DFT code and BoltzTraP2 26.3.1"}, "notes": ["A carrier's mass is the harmonic mean over directions.", "The distance to the next band is the least at one k-point, among the states within 0.1 eV of the edge.", "Spin–orbit coupling on its heavy atoms can change the masses markedly.", "Values are capped at 50 mₑ. A heavier mass is only rough, and the interpolation's noise can make it far too light."], "caution": "Some of these results are doubtful; see the notes after them.", "structure": {"cell": {"a": 4.104, "b": 16.534, "c": 5.875}, "sites": [["Ga", "2a", 0, 0.0555, 0], ["Ga", "2a", 0, 0.5689, 0.0201], ["Ga", "2a", 0, 0.8165, 0.0262], ["As", "2a", 0, 0.9399, 0.2608], ["Te", "2a", 0, 0.1911, 0.2392], ["Te", "2a", 0, 0.4283, 0.2334], ["Te", "2a", 0, 0.6917, 0.2842]], "relaxed_in": "r²SCAN+rVV10", "starting_structure": "a calculated one from the Alexandria database"}, "values": {"electron_mass_mₑ": 0.23, "electron_masses_by_direction_mₑ": {"along a": 0.16, "along c": 0.21, "along b": 0.46}, "electron_density_of_states_mass_mₑ": 0.42, "effective_density_of_conduction_states_at_300_K_per_cm3": 6.9e+18, "conduction_bottom_at": "Γ", "distance_to_the_next_conduction_band_eV": 0.0, "hole_mass_mₑ": 0.52, "hole_masses_by_direction_mₑ": {"along a": 0.21, "along c": 0.95, "along b": "over 50"}, "hole_density_of_states_mass_mₑ": 1.2, "effective_density_of_valence_states_at_300_K_per_cm3": 3.1e+19, "valence_top_at": "Γ", "distance_to_the_next_valence_band_eV": 0.03}, "ground_state": {"method": "r²SCAN+rVV10", "program": "dft", "energy_above_hull_meV_per_atom": 17, "magnetic_order": "none"}, "notes_on_the_results": {"notes": ["Holes, whose edge lies at Γ: 0.21 mₑ along a, 0.95 along c and 94 along b, with a harmonic mean of 0.52. Their density-of-states mass, with all bands and valleys, is 1.15 mₑ. At the edge's own wavevector, the next band lies 0.04 eV lower. Among the states within 0.1 eV of the edge, that vertical distance falls to about 0.03 eV.", "The gap of these bands, 0.34 eV, is well under HSE06's with spin–orbit coupling, 0.69, so a light band's mass is probably too light.", "The remaining notes are on the crystal's structure and ground state.", "Learned potentials relaxed some other structures of this formula and put them higher, and DFT didn't calculate them, so one may still be lower.", "In r²SCAN+rVV10, a gap as narrow as this crystal's is often half the real one, or less."], "on_the_method": {"known_error": "These bands' gap is far from HSE06's, which our tests don't cover, and a light band's mass can then be off by a factor of two or more."}}, "run_times": {"this_property": ["r²SCAN+rVV10 single point with band energies, 6 runs (14 atoms, 72 k-points): from 16 s (bands at 36 k-points) to 82 s (bands at 320 k-points) on 16 vCPUs (AMD EPYC), summing to 5.6 min.", "BoltzTraP2, band interpolation and Boltzmann transport (14 atoms, 5 bands, 660 irreducible k-points): 13 s on 4 vCPUs (AMD EPYC).", "Together these used 90 vCPU-minutes."]}}